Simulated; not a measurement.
{"material": "amorphous B₈₀C₂₀ at 1.972 g/cm³", "family": "covalent amorphous films", "design": {"base": "B", "second": "C", "second_percent": 20, "third": null, "third_percent": 0, "fourth": null, "fourth_percent": 0, "packing": 75}, "nominal_atomic_percent": {"B": 80.0, "C": 20.0}, "method": "One cell of this glass, which learned potentials quenched from the melt and DFT then relaxed. One cell's values scatter about the glass's. Springs hindered gas molecules from forming while it was hot, and where there is Si they also hinder any O from bonding to C or H. The density is an input. So fast a quench leaves far more dangling bonds than a real film has, and the composition may really crystallise or unmix. VASP then calculated the cells in r²SCAN+rVV10 at one k-point, without spin. A cell counts as relaxed if no force is over 0.15 eV/Å. A learned potential proposes how the ions follow a strain or a field, and directions in which it slides are pinned. That can leave one cell's modulus a fifth too high. The moduli are Voigt's averages, an upper bound. Neighbours are counted within 0.4 Å of the sum of their covalent radii but not across four-membered rings, and their means are over the atoms other than hydrogen. The mean bond length averages each kind of bond's median, and leaves out bonds to hydrogen. The formation energy is from the elements' crystals and molecules, whose runs had their own cutoff and k-meshes, with no correction. The electrons' responses are plain r²SCAN's. The spectrum is of independent electrons on a finer mesh, with the empty bands raised by HSE06's shift. The index is at 633 nm, from ε∞ in a finite field, with that spectrum's dispersion. A defect's absorption can pull a cell's index below √ε∞.", "check_against_measurements": {"summary": "Against measurements on deposited films, at their measured densities, this method's mean error, and its root-mean-square error in a change, were: Young's modulus 15% high and 31% (9 cases, and 4 with no value); index 31% high and 76% (10 cases, and 7 with no value); dielectric constant κ 4% low and 23% (13 cases, and 1 with no value). Over amorphous materials of all sorts, they were 1% high and 2% for 50 bond lengths, and 1% high and 13% for 53 coordination numbers. The index did no better than predicting no change. No formation energy or thermal conductivity was compared.", "properties": {"Young's modulus": {"bar": "missed, with an error in a change of 31%, against a bar of 22% and 143% for predicting no change", "least_change_taken_as_resolved": "37%"}, "dielectric constant κ": {"bar": "missed, with an error in a change of 23%, against a bar of 15% and 40% for predicting no change", "least_change_taken_as_resolved": "27%"}, "mean bond length": {"bar": "missed, with an error in a change of 2.7% among films, against a bar of 2% and 22% for predicting no change", "least_change_taken_as_resolved": "4%"}, "mean coordination number": {"bar": "missed, with an error in a change of 13% (15% among films), against a bar of 10% and 69% for predicting no change", "least_change_taken_as_resolved": "17%"}}, "failed": {"refractive index": "an error in a change of 76%, against a bar of 3.5% and 18% for predicting no change"}}, "atoms_in_the_cell": {"B": 80, "C": 20}, "density_g_per_cm3": 1.972, "youngs_modulus_gpa": 214.079, "mean_coordination": 4.92, "mean_bond_length_angstrom": 1.745, "formation_energy_ev_per_atom": 0.412, "pressure_gpa": -8.327, "bulk_modulus_gpa": 117.642, "shear_modulus_gpa": 89.445, "failures": [], "structure_from_the_learned_potential": {"cubic_cell_side_angstrom": 9.763, "positions_angstrom": {"B": [[3.163, 0.743, 2.141], [6.804, 7.536, 7.217], [4.039, 0.158, 0.368], [6.319, 7.595, 8.953], [5.308, 8.929, 4.387], [6.505, 2.939, 6.16], [4.941, 4.588, 9.319], [6.066, 0.351, 0.742], [7.536, 3.696, 1.124], [6.551, 1.037, 2.353], [4.007, 2.943, 1.823], [0.454, 4.227, 1.642], [6.438, 7.217, 2.76], [5.229, 1.296, 9.238], [0.315, 7.281, 2.8], [0.703, 9.2, 0.699], [4.289, 9.742, 7.028], [6.581, 9.123, 8.072], [8.996, 7.927, 6.771], [3.754, 5.882, 9.257], [3.576, 7.892, 6.987], [3.187, 9.06, 8.176], [0.603, 0.108, 7.222], [2.615, 9.269, 4.538], [4.764, 2.96, 0.26], [8.622, 6.733, 5.515], [7.487, 7.244, 0.538], [9.692, 6.088, 1.408], [4.292, 1.927, 4.704], [4.04, 8.842, 5.447], [4.445, 1.617, 2.954], [7.337, 5.97, 7.834], [9.555, 6.45, 4.117], [0.254, 7.901, 9.262], [5.425, 6.202, 0.365], [1.424, 8.589, 2.197], [6.356, 3.613, 9.665], [6.291, 4.696, 8.335], [6.727, 1.437, 5.166], [3.189, 5.251, 5.671], [2.059, 7.925, 0.495], [1.598, 0.114, 5.786], [9.331, 5.235, 5.235], [1.854, 8.466, 7.136], [8.501, 3.74, 5.869], [8.438, 0.385, 2.979], [5.572, 0.862, 3.923], [4.464, 5.156, 7.715], [1.16, 1.44, 8.564], [7.592, 2.862, 4.565], [2.124, 5.02, 2.458], [3.438, 2.014, 9.432], [6.166, 2.057, 0.827], [2.536, 3.263, 7.009], [7.123, 8.926, 0.034], [3.346, 0.716, 5.641], [4.583, 7.396, 9.231], [2.615, 0.73, 7.318], [6.87, 4.624, 6.685], [7.582, 3.821, 3.1], [1.554, 6.04, 3.683], [6.947, 9.616, 3.622], [9.671, 1.044, 5.829], [2.251, 6.147, 0.234], [8.162, 2.082, 2.894], [1.191, 4.971, 5.543], [9.488, 9.032, 2.202], [9.644, 1.699, 7.415], [4.751, 3.237, 5.785], [7.894, 0.552, 6.388], [6.933, 6.196, 6.066], [2.532, 7.829, 5.57], [8.987, 3.209, 1.965], [8.446, 5.433, 6.635], [3.828, 3.09, 3.566], [8.74, 8.58, 0.603], [8.39, 1.135, 4.579], [1.654, 6.683, 1.892], [8.675, 4.884, 2.16], [7.147, 7.699, 5.35]], "C": [[2.3, 6.235, 5.091], [2.432, 9.463, 3.005], [2.499, 2.197, 8.143], [8.989, 6.94, 0.298], [1.255, 3.587, 6.231], [6.449, 6.273, 1.629], [5.666, 0.65, 7.712], [1.397, 0.736, 0.178], [4.157, 6.659, 7.835], [3.225, 3.984, 2.611], [6.634, 1.469, 6.786], [3.509, 8.54, 9.659], [7.651, 8.74, 6.629], [7.125, 4.951, 2.058], [0.401, 8.323, 7.713], [2.641, 1.151, 0.738], [3.815, 4.215, 6.549], [9.745, 2.856, 6.408], [6.509, 8.093, 3.927], [1.304, 5.242, 0.978]]}}, "structure_relaxed_by_dft": {"cubic_cell_side_angstrom": 9.763, "positions_angstrom": {"B": [[3.244, 0.749, 2.083], [6.676, 7.565, 7.131], [4.057, 0.111, 0.447], [6.393, 7.472, 8.856], [5.318, 8.918, 4.342], [6.646, 2.962, 6.155], [4.829, 4.56, 9.313], [6.018, 0.315, 0.732], [7.395, 3.508, 1.28], [6.309, 0.95, 2.296], [3.915, 2.81, 1.881], [0.217, 4.352, 1.508], [6.408, 7.157, 2.674], [5.3, 1.276, 9.226], [0.456, 7.363, 2.893], [0.705, 9.223, 0.714], [4.317, 9.748, 7.031], [6.624, 9.095, 8.029], [9.019, 7.904, 6.704], [3.664, 5.846, 9.239], [3.54, 7.879, 6.988], [3.212, 9.067, 8.167], [0.533, 0.07, 7.245], [2.662, 9.321, 4.504], [4.719, 2.947, 0.303], [8.602, 6.753, 5.392], [7.545, 7.205, 0.478], [9.651, 6.159, 1.57], [4.32, 1.937, 4.778], [4.059, 8.845, 5.442], [4.557, 1.647, 2.972], [7.261, 6.028, 7.789], [9.385, 6.279, 3.815], [0.346, 7.824, 9.29], [5.422, 6.118, 0.294], [1.517, 8.619, 2.196], [6.297, 3.616, 9.664], [6.247, 4.725, 8.42], [6.724, 1.508, 5.134], [3.139, 5.298, 5.724], [2.101, 7.915, 0.492], [1.584, 9.753, 5.779], [9.185, 5.175, 5.066], [1.862, 8.537, 7.182], [8.43, 3.785, 5.962], [8.446, 0.356, 2.962], [5.637, 0.882, 3.958], [4.416, 5.145, 7.716], [1.188, 1.426, 8.528], [7.672, 2.882, 4.585], [2.167, 5.032, 2.481], [3.439, 2.044, 9.356], [6.186, 2.114, 0.856], [2.502, 3.317, 7.014], [7.155, 8.913, 9.748], [3.366, 0.73, 5.645], [4.588, 7.363, 9.181], [2.692, 0.724, 7.292], [6.741, 4.644, 6.646], [7.609, 3.77, 3.072], [1.563, 6.101, 3.694], [6.963, 9.59, 3.532], [9.679, 0.81, 5.807], [2.183, 6.146, 0.213], [8.799, 1.968, 3.156], [1.07, 5.104, 5.588], [9.574, 9.039, 2.263], [9.745, 1.691, 7.29], [4.805, 3.316, 5.766], [7.836, 0.536, 6.29], [6.803, 6.222, 6.022], [2.456, 7.907, 5.588], [8.975, 3.238, 2.13], [8.38, 5.524, 6.567], [3.904, 3.09, 3.614], [8.768, 8.586, 0.584], [8.418, 1.101, 4.611], [1.687, 6.69, 1.909], [8.747, 5.002, 2.643], [7.086, 7.707, 5.293]], "C": [[2.208, 6.267, 5.138], [2.522, 9.508, 2.973], [2.513, 2.185, 8.073], [9.035, 6.952, 0.381], [1.172, 3.768, 6.375], [6.475, 6.194, 1.538], [5.685, 0.655, 7.701], [1.392, 0.738, 0.15], [4.096, 6.645, 7.822], [3.164, 3.935, 2.689], [6.68, 1.485, 6.788], [3.545, 8.524, 9.658], [7.618, 8.73, 6.581], [7.212, 4.923, 1.96], [0.379, 8.293, 7.734], [2.678, 1.147, 0.654], [3.805, 4.226, 6.534], [9.714, 3.053, 6.599], [6.481, 8.061, 3.812], [1.28, 5.227, 1.032]]}}, "run_times": ["melt and quenches on learned NEPs in LAMMPS, and an anneal on PET-MAD-S 1.6, 6 runs (100 atoms): 3,590 to 4,437 s each on 4 vCPUs (AMD EPYC).", "r²SCAN+rVV10 relaxation in VASP, 6 runs (100 atoms): 479 to 974 s each on 16 vCPUs (AMD EPYC, Intel Xeon).", "r²SCAN response to a field in VASP, with no result, 2 runs: 41 to 2,541 s each on 16 vCPUs (AMD EPYC).", "r²SCAN+rVV10 elastic constants in VASP, 4 runs (100 atoms): 710 to 1,193 s each on 16 vCPUs (AMD EPYC, Intel Xeon).", "HSE06 levels in VASP, 4 runs (100 atoms): 29 to 69 s each on 16 vCPUs (AMD EPYC, Intel Xeon).", "r²SCAN optical spectrum in VASP, 4 runs (100 atoms): 140 to 256 s each on 16 vCPUs (AMD EPYC, Intel Xeon).", "r²SCAN response to a field in VASP, 2 runs (100 atoms): 1,014 to 1,369 s each on 16 vCPUs (AMD EPYC).", "r²SCAN+rVV10 force constants in VASP, 2 runs (100 atoms): 345 to 526 s each on 16 vCPUs (AMD EPYC, Intel Xeon).", "r²SCAN+rVV10 elastic constants in VASP, with no result, 2 runs: 261 to 419 s each on 16 vCPUs (AMD EPYC, Intel Xeon)."]}